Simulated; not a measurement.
{"formula": "Zn3P2", "space_group": "P4_2/nmc", "property": "sound speeds, the Debye temperature, and rough estimates of the thermal conductivity", "method": {"name": "Christoffel's equation for sound, starting from the crystal as relaxed in rev-vdW-DF2", "program": "VASP 6.6.1", "in_general": "The elastic constants, from strained cells in the ground state's own method, give the speeds and the Debye temperature. Cahill's model gives the conductivity of a glass, and Slack's formula a rough one for the crystal, with no scattering calculated and the anharmonicity guessed from Poisson's ratio. In our test on 51 measured crystals, with r²SCAN's elastic constants, Slack's was typically off by a factor of 2.6, either way. The ground state's own program gives the stresses. Our own scripts fit the elastic constants to them, and apply the published formulas."}, "caution": "Some of these results are doubtful; see the notes after them.", "structure": {"origin_choice": 2, "cell": {"a": 8.082, "c": 11.369}, "sites": [["Zn", "8g", 0.25, 0.0348, 0.1364], ["Zn", "8g", 0.25, 0.5032, 0.3993], ["Zn", "8g", 0.25, 0.5342, 0.8558], ["P", "4c", 0.75, 0.25, 0.0043], ["P", "4d", 0.25, 0.25, 0.4965], ["P", "8f", 0.004, 0.996, 0.25]], "relaxed_in": "rev-vdW-DF2", "starting_structure": "a measured one from the Crystallography Open Database"}, "values": {"longitudinal_sound_speed_of_a_polycrystal_in_km/s": null, "shear_sound_speed_of_a_polycrystal_in_km/s": null, "Debye_mean_of_the_sound_speeds_in_km/s": null, "highest_sound_speed_in_any_direction_in_km/s": null, "lowest_sound_speed_in_any_direction_in_km/s": null, "acoustic_impedance_of_a_polycrystal_in_MRayl": null, "Debye_temperature_from_the_elastic_constants_in_K": null, "least_lattice_thermal_conductivity_at_300_K_by_Cahill's_model_in_W/(m_K)": null, "lattice_thermal_conductivity_at_300_K_by_Slack's_formula_in_W/(m_K)": null}, "notes_on_the_results": {"notes": ["Sound, from the elastic constants by VASP's rev-vdW-DF2: there are no speeds to give.", "Stiffness: a strain of about 1% moves atoms by up to 0.17 Å, too far for the stresses to be taken as linear in it, so there are no reliable elastic constants. The crystal is very soft along that motion, or unstable. Atoms of the site P1 move furthest, one of them roughly along a, under the strain ε₂ = −1%, ε₅ = +1.5% (x along a and y in the plane of a and b).", "A linear fit to the stresses all the same gives, in GPa, C₁₁ = 123, C₁₂ = 29.0, C₁₃ = 50.4, C₃₃ = 101, C₄₄ = 27.4, C₆₆ = 25.4 (atoms relaxed under strains of about 1%, x along a and y in the plane of a and b). Hill's mean of those gives a bulk modulus of 67.3 GPa and a shear modulus of 29.6 GPa. These numbers may be far off, and don't count as results."]}, "run_times": {"this_calculation": ["The learned potential PET-OMat, finite-difference Hessian to precondition DFT's relaxation, 4 runs (40 atoms): 11 to 20 s each on 4 vCPUs (Intel Xeon), summing to 63 s.", "VASP, rev-vdW-DF2 relaxation in a fixed cell for the elastic constants, 4 runs (40 atoms, 245 k-points): from 36 min (3 steps) to 3.1 h (8 steps) on 32 vCPUs, summing to 6.6 h.", "Together these used 211 vCPU-hours."]}}